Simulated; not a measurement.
{"formula": "Y5RuZn4", "space_group": "P4/mmm", "property": "electric field gradients and quadrupole couplings", "method": {"name": "r²SCAN", "program": "dft", "known_error": "In our tests on 74 crystals, 83 quadrupole couplings of various elements lay typically 10% from the measured ones, and within 25% four times in five, though small ones can be far off."}, "notes": ["The gradients are for atoms at rest. Vzz is the tensor's principal value of largest size. A coupling is the size of eQVzz/h, for the isotope's tabulated quadrupole moment Q (Stone, IAEA, INDC(NDS)-0833, 2021). A site's number counts its element's sites in the structure's order."], "caution": "Some of these results are doubtful; see the notes after them.", "values": {"sites": {"Y1": {"Vzz_1e21_V_per_m2": -0.14, "asymmetry": 0.0}, "Y2": {"Vzz_1e21_V_per_m2": -0.44, "asymmetry": 0.0}, "Y3": {"Vzz_1e21_V_per_m2": null}, "Ru": {"Vzz_1e21_V_per_m2": 3.56, "asymmetry": 0.0, "isotope": "101Ru", "quadrupole_coupling_size_MHz": 39.6, "highest_NQR_line_MHz": 11.9}, "Zn1": {"Vzz_1e21_V_per_m2": -0.41, "asymmetry": 0.0, "Vzz_axis": "along c", "isotope": "67Zn", "quadrupole_coupling_size_MHz": 1.2, "highest_NQR_line_MHz": 0.361}, "Zn2": {"Vzz_1e21_V_per_m2": 0.18, "asymmetry": 0.0, "Vzz_axis": "along c", "isotope": "67Zn", "quadrupole_coupling_size_MHz": 0.541, "highest_NQR_line_MHz": 0.162}}}, "structure": {"cell": {"a": 3.518, "c": 17.795}, "sites": [["Y", "1a", 0, 0, 0], ["Y", "2g", 0, 0, 0.2033], ["Y", "2g", 0, 0, 0.409], ["Ru", "1d", 0.5, 0.5, 0.5], ["Zn", "2h", 0.5, 0.5, 0.1012], ["Zn", "2h", 0.5, 0.5, 0.3035]], "relaxed_in": "r²SCAN", "starting_structure": "a calculated one from the Alexandria database"}, "ground_state": {"method": "r²SCAN", "program": "dft", "energy_above_hull_meV_per_atom": 14, "magnetic_order": "none"}, "notes_on_the_results": {"notes": ["In 10²¹ V/m², Vzz comes out as −0.02 (asymmetry 0.00) at Y3. That isn't given as a value, since it changes much with the k-points.", "At Y1, Y2 and Ru, a coarser mesh of k-points may change the gradient by up to a quarter, or by 0.04 × 10²¹ V/m² where it is small."]}, "run_times": {"this_property": ["r²SCAN single point with electric field gradients, 2 runs (10 atoms): 11 s (900 k-points) and 19 s (1,734 k-points) on 16 vCPUs (AMD EPYC)."]}}